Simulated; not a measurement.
{"formula": "Co(HSeO3)2·2H2O", "space_group": "P2_1/c", "property": "electric field gradients and quadrupole couplings", "method": {"name": "r²SCAN+U+rVV10 (U = 2.3 eV on Co)", "program": "dft", "known_error": "In our tests on 74 crystals, none a known magnet or with a U, 83 quadrupole couplings lay typically 10% from the measured ones, but small ones can be far off, and in four salts with nearly degenerate d orbitals Fe's Mössbauer splittings were mostly 1.6 to 3 times too large."}, "notes": ["The gradients are for atoms at rest. Vzz is the tensor's principal value of largest size. A coupling is the size of eQVzz/h, for the isotope's tabulated quadrupole moment Q (Stone, IAEA, INDC(NDS)-0833, 2021). A site's number counts its element's sites in the structure's order.", "The gradients are those of the magnetic state, whose order, uneven filling of the orbitals or slight distortion can give a site a gradient or an asymmetry that the structure's symmetry forbids. Where it makes a site's atoms differ, the largest is given. An NQR line leaves out the hyperfine field of that order, which would split it.", "Our tests had no ²H. Where water or a CH₃, NH₃ or NH₄ group turns, a measured coupling is an average, and can be far smaller.", "The remaining notes are on the crystal's structure and ground state.", "In our tests on oxides, the gap in r²SCAN with a U missed measured ones by 0.5 eV on average, and was about as often too wide as too narrow.", "r²SCAN+U+rVV10 can choose the wrong magnetic order, or give one to a crystal that really has none."], "caution": "Some of these results are doubtful; see the notes after them.", "values": {"sites": {"Co": {"Vzz_1e21_V_per_m2": -9.48, "asymmetry": 0.68, "Vzz_axis": "at 85° to its shortest bond (to O)", "isotope": "59Co", "quadrupole_coupling_size_MHz": 96.3, "highest_NQR_line_MHz": 19.6}, "H1": {"Vzz_1e21_V_per_m2": 2.97, "asymmetry": 0.11, "isotope": "2H", "quadrupole_coupling_size_MHz": 0.205, "highest_NQR_line_MHz": 0.16}, "H2": {"Vzz_1e21_V_per_m2": 3.62, "asymmetry": 0.09, "isotope": "2H", "quadrupole_coupling_size_MHz": 0.25, "highest_NQR_line_MHz": 0.193}, "H3": {"Vzz_1e21_V_per_m2": 3.03, "asymmetry": 0.11, "isotope": "2H", "quadrupole_coupling_size_MHz": 0.209, "highest_NQR_line_MHz": 0.163}, "Se": {"Vzz_1e21_V_per_m2": -37.0, "asymmetry": 0.35}, "O1": {"Vzz_1e21_V_per_m2": 14.1, "asymmetry": 0.15, "isotope": "17O", "quadrupole_coupling_size_MHz": 8.75, "highest_NQR_line_MHz": 2.61}, "O2": {"Vzz_1e21_V_per_m2": -11.4, "asymmetry": 0.89, "isotope": "17O", "quadrupole_coupling_size_MHz": 7.07, "highest_NQR_line_MHz": 1.9}, "O3": {"Vzz_1e21_V_per_m2": 13.8, "asymmetry": 0.1, "isotope": "17O", "quadrupole_coupling_size_MHz": 8.53, "highest_NQR_line_MHz": 2.55}, "O4": {"Vzz_1e21_V_per_m2": -13.2, "asymmetry": 0.86, "isotope": "17O", "quadrupole_coupling_size_MHz": 8.16, "highest_NQR_line_MHz": 2.21}}}, "structure": {"cell": {"a": 7.067, "b": 6.795, "c": 8.318, "beta": 120.32}, "sites": [["Co", "2a", 0, 0, 0], ["H", "4e", 0.1178, 0.2149, 0.3746], ["H", "4e", 0.2089, 0.161, 0.5853], ["H", "4e", 0.5051, 0.0287, 0.2371], ["Se", "4e", 0.333, 0.7355, 0.39], ["O", "4e", 0.0795, 0.6794, 0.3447], ["O", "4e", 0.2008, 0.2324, 0.0034], ["O", "4e", 0.2896, 0.5669, 0.7545], ["O", "4e", 0.3451, 0.5452, 0.2441]], "relaxed_in": "r²SCAN+U+rVV10 (U = 2.3 eV on Co)", "starting_structure": "a calculated one from the Materials Project"}, "ground_state": {"method": "r²SCAN+U+rVV10", "program": "dft", "energy_above_hull_meV_per_atom": 0, "magnetic_order": "ferromagnetic", "kind_of_order_is_decided_in_this_method": false}, "notes_on_the_results": {"notes": ["By Löwdin's projections, Co's d orbitals hold 7.21 electrons, and dxy + dx²−y² − (dxz + dyz)/2 − dz² is −0.35, with z along the axis of Vzz. These counts move charge from anions to cations, so they compare only between sites with like neighbours, and to about 0.03 electron. A positive imbalance makes Vzz more positive, but uneven p orbitals, which aren't counted, often outweigh it.", "Where the asymmetry is near 1, Vzz's sign and axis say little.", "The remaining notes are on the crystal's structure and ground state.", "The magnetic order is undecided, since the lowest states are too close to rank with confidence.", "The gap depends on the order: in r²SCAN+U+rVV10 and on the same k-points, another state, with opposed spins and no net moment, has a gap that is 0.17 eV wider.", "The electrons with a U may settle in several states, and this is the lowest that a search found in this cell."]}, "run_times": {"this_property": ["r²SCAN+U+rVV10 single point with electric field gradients (34 atoms, 120 k-points, spin-polarised): 69 s on 16 vCPUs (AMD EPYC).", "r²SCAN+U+rVV10 single point (34 atoms, 120 k-points, spin-polarised): 66 s on 16 vCPUs (AMD EPYC).", "Together these used 36 vCPU-minutes."]}}